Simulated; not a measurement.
{"formula": "Y5Si3", "space_group": "P6_3/mcm", "property": "Raman spectrum", "method": {"name": "harmonic modes at Γ, from force constants by perturbation theory in r²SCAN", "program": "The DFT code, with our own scripts for the modes and their symmetries", "known_error": "In our tests on 8 metals, half of 23 measured Raman lines were met within 2.1%, but three were 13 to 15% off."}, "notes": ["The lines' areas aren't calculated.", "The k-points can move a metal's low modes far: in our tests a denser mesh raised one by half in one metal, and made a large imaginary one real in another."], "caution": "Some of these results are doubtful; see the notes after them.", "values": {"lines_allowed_by_symmetry": 10, "strongest_line_cm-1": null, "strongest_line_percent_of_area": null, "strongest_line_efficiency_1e-9_per_cm_per_sr": null, "total_efficiency_1e-9_per_cm_per_sr": null, "lines": [{"frequency_cm-1": 27, "symmetry": "E1g", "kinetic_energy_and_motion": "Y 84%, Si 16%"}, {"frequency_cm-1": 97, "symmetry": "E2g", "kinetic_energy_and_motion": "Y 99%"}, {"frequency_cm-1": 103, "symmetry": "E1g", "kinetic_energy_and_motion": "Y 94%"}, {"frequency_cm-1": 117, "symmetry": "E2g", "kinetic_energy_and_motion": "Y 91%"}, {"frequency_cm-1": 159, "symmetry": "A1g", "kinetic_energy_and_motion": "Y 96%"}, {"frequency_cm-1": 175, "symmetry": "E2g", "kinetic_energy_and_motion": "Y 95%"}, {"frequency_cm-1": 203, "symmetry": "E1g", "kinetic_energy_and_motion": "Si 79%, Y 21%; stretches Y–Si"}, {"frequency_cm-1": 266, "symmetry": "E2g", "kinetic_energy_and_motion": "Si 94%; stretches Y–Si"}, {"frequency_cm-1": 269, "symmetry": "A1g", "kinetic_energy_and_motion": "Si 96%; stretches Y–Si"}, {"frequency_cm-1": 280, "symmetry": "E2g", "kinetic_energy_and_motion": "Si 92%; stretches Y–Si"}], "optical_modes_by_where_symmetry_allows_them": {"Raman": "2A1g + 3E1g + 5E2g", "infrared": "2A2u + 4E1u", "neither Raman nor infrared": "3A2g + B1g + 3B1u + 2B2g + 2B2u + 3E2u"}}, "structure": {"cell": {"a": 8.455, "c": 6.399}, "sites": [["Y", "4d", "1/3", "2/3", 0], ["Y", "6g", 0.2436, 0, 0.25], ["Si", "6g", 0.6062, 0, 0.25]], "relaxed_in": "r²SCAN", "starting_structure": "a calculated one from the Materials Project"}, "ground_state": {"method": "r²SCAN", "program": "dft", "energy_above_hull_meV_per_atom": 0, "magnetic_order": "none"}, "notes_on_the_results": {"notes": ["In r²SCAN the crystal has no gap, so any laser would be in resonance.", "A separate calculation of its harmonic spectrum, by frozen waves, found no imaginary mode at its own wavevectors.", "The remaining notes are on the crystal's structure and ground state.", "Learned potentials relaxed some other structures of this formula and put them higher, and DFT didn't calculate them, so one may still be lower."]}, "run_times": {"this_property": ["r²SCAN DFPT Γ-point phonons with their ground state (16 atoms, 288 k-points): 5.3 min on 16 vCPUs (AMD EPYC)."]}}